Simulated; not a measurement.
{"material": "amorphous Ti₀.₈Hf₀.₂O₂ on 4H-SiC", "family": "amorphous insulators on GaN and silicon carbide", "design": {"channel": "4H-SiC", "host": "Ti", "guest": "Hf", "share": 0.2, "nitrogen": 0}, "what": "one cell of amorphous Ti₀.₈Hf₀.₂O₂", "formula": "Hf7Ti28O70", "method": "Quenched from the melt with the learned potential PET-MAD, which also gave the vibrations, and relaxed with its cell in r²SCAN (our DFT code). The gap with vibrations is from one snapshot, so its difference from the gap at rest is noisy. A gap is at Γ. It passes over one filled level for every 20 anions, and up to as many empty ones that are spread over fewer than ten atoms. The number of empty levels that are passed over is 0 in r²SCAN, 0 in HSE06, and in dielectric-dependent PBE0 0 at rest and 4 in the snapshot. So those four gaps may not all end on the same level. With no empty level passed over in each, and the same filled ones, the gaps would be 3.42, 4.64, 5.07 and 4.57 eV. Our DFT code is version 0.2.0, and VASP is version 6.6.1, in our patched build r10. PET-MAD gives forces in two ways, as the gradient of its energy and by a quicker direct prediction, which needn't agree with it. This cell was quenched with the gradient, and the glasses in the method's own check against measurements with the direct forces. The optical permittivity is from r²SCAN in VASP.", "check_against_measurements": {"summary": "Barriers for holes were compared with 18 photoemission values from three groups, mostly of simple oxides on GaN. A change of insulator within one group's values was 0.63 eV off, against 1.03 eV for predicting no change, but among the metal oxides alone it was hardly better than predicting no change. Barriers for electrons failed the same check (1.6 eV off, no better than no change), and oxynitrides, the interface's own dipole and the other properties are unchecked.", "properties": {"barrier for holes": {"bar": "missed, with an error in a change of 0.63 eV, where 0.5 was allowed and predicting no change gives 1.03", "least_change_taken_as_resolved": "0.65 eV"}}, "failed": {"barrier for electrons": "an error in a change of 1.63 eV, against a bar of 0.50 and 1.60 for predicting no change"}}, "known_limit": "Against 12 measured cases on GaN and SiC, ten of this method's conduction edges were within about 0.8 eV, as often high as low. MgO's was about 3 eV too low, and that of an oxide of Al and Ti 1.5 eV too high. So a change in the barrier for electrons between insulators was no better than predicting none.", "caveats": ["By our own rule, a cell is partly crystallised if its cations' strongest Bragg peak is over half a perfect crystal's. Glassy ones have 0.15 to 0.4 of it, and some lie between.", "The hybrid's gaps of these glasses can miss those of real films by about 2 eV either way. Silica's is 9.9 eV against a measured 8.9 (Afanas'ev and Stesmans, 2000), and MgO's barriers on GaN are 2.3 eV for holes and 0.1 for electrons, against a measured 1.2 and 2.8 (Supardan and colleagues, 2019)."], "quench_ps": 14.4, "partly_crystallised": false, "density_g_cm3": 4.524, "optical_permittivity_zz": 4.623, "gap_ev": {"r2scan": 3.422, "hse06": 4.635, "dielectric_dependent_pbe0": 5.074, "dielectric_dependent_pbe0_with_vibrations": 4.978}, "cations": {"Hf": {"anions_around": 6.143, "median_bond_angstrom": 2.107}, "Ti": {"anions_around": 5.571, "median_bond_angstrom": 1.921}}, "largest_force_left_ev_angstrom": 0.042, "structure_from_learned_potential": {"lattice_angstrom": [[11.112, 0.0, 0.0], [0.0, 11.112, 0.0], [0.0, 0.0, 11.112]], "sites_fractional": [["Hf", 0.1488, 0.1106, 0.7632], ["O", 0.9159, 0.8916, 0.4344], ["O", 0.1197, 0.9835, 0.8892], ["Ti", 0.1993, 0.422, 0.1283], ["O", 0.9656, 0.5124, 0.0041], ["O", 0.0971, 0.8525, 0.2848], ["O", 0.5437, 0.0576, 0.4443], ["O", 0.4469, 0.3825, 0.5441], ["O", 0.5427, 0.5714, 0.6496], ["O", 0.3213, 0.6272, 0.631], ["O", 0.8497, 0.7415, 0.1047], ["O", 0.5192, 0.1548, 0.6467], ["O", 0.9384, 0.6615, 0.3512], ["O", 0.2745, 0.255, 0.2019], ["Ti", 0.986, 0.9758, 0.3011], ["Hf", 0.4476, 0.2517, 0.1271], ["Ti", 0.4823, 0.7262, 0.6196], ["O", 0.1798, 0.313, 0.6847], ["Hf", 0.4341, 0.0935, 0.8172], ["Ti", 0.6645, 0.3621, 0.2763], ["O", 0.3473, 0.2125, 0.4515], ["Ti", 0.6072, 0.0048, 0.6133], ["Ti", 0.3022, 0.6362, 0.8003], ["O", 0.5622, 0.858, 0.5407], ["O", 0.9579, 0.1162, 0.7105], ["O", 0.6479, 0.3181, 0.456], ["O", 0.9288, 0.1089, 0.4353], ["Ti", 0.2319, 0.1557, 0.3259], ["O", 0.1685, 0.3971, 0.9822], ["O", 0.214, 0.8063, 0.7671], ["O", 0.6189, 0.4283, 0.873], ["O", 0.14, 0.5526, 0.8146], ["Ti", 0.881, 0.4677, 0.6239], ["Ti", 0.6657, 0.5647, 0.7711], ["O", 0.138, 0.7504, 0.5185], ["Ti", 0.1007, 0.3804, 0.817], ["O", 0.5063, 0.6297, 0.1474], ["O", 0.2197, 0.5043, 0.4459], ["O", 0.6104, 0.5064, 0.3453], ["Ti", 0.2753, 0.6546, 0.4651], ["Hf", 0.5084, 0.517, 0.0073], ["O", 0.7611, 0.029, 0.6018], ["Hf", 0.2615, 0.3553, 0.5304], ["Ti", 0.2228, 0.8848, 0.6262], ["Ti", 0.5345, 0.6779, 0.2959], ["Ti", 0.6684, 0.2856, 0.9332], ["O", 0.2507, 0.6955, 0.9511], ["Ti", 0.0811, 0.6302, 0.9622], ["O", 0.8301, 0.2945, 0.9977], ["O", 0.3724, 0.4234, 0.0974], ["Ti", 0.5134, 0.2204, 0.4821], ["Ti", 0.4477, 0.9214, 0.1017], ["Ti", 0.439, 0.9288, 0.4079], ["Ti", 0.9235, 0.0116, 0.5772], ["O", 0.1067, 0.9986, 0.6], ["O", 0.5731, 0.9618, 0.773], ["O", 0.4482, 0.0707, 0.1478], ["O", 0.8117, 0.2894, 0.2599], ["O", 0.2924, 0.8568, 0.1137], ["O", 0.5793, 0.8733, 0.0158], ["O", 0.3936, 0.5252, 0.8687], ["O", 0.954, 0.3844, 0.7479], ["O", 0.3082, 0.0147, 0.6962], ["O", 0.8812, 0.0463, 0.942], ["O", 0.5223, 0.1981, 0.9544], ["O", 0.7314, 0.2077, 0.8109], ["O", 0.8247, 0.57, 0.7899], ["O", 0.978, 0.7326, 0.8744], ["Ti", 0.8924, 0.1762, 0.8585], ["O", 0.086, 0.8025, 0.0462], ["O", 0.9271, 0.3871, 0.4893], ["O", 0.6846, 0.7318, 0.7124], ["O", 0.2924, 0.6989, 0.3066], ["O", 0.3716, 0.9583, 0.9351], ["O", 0.0562, 0.2292, 0.8817], ["O", 0.5277, 0.2589, 0.2876], ["O", 0.4655, 0.6351, 0.4508], ["O", 0.1414, 0.2684, 0.4253], ["O", 0.6075, 0.6489, 0.9148], ["O", 0.7821, 0.8388, 0.8774], ["O", 0.6014, 0.3666, 0.1017], ["O", 0.9046, 0.9634, 0.1691], ["O", 0.1528, 0.5884, 0.135], ["Ti", 0.2263, 0.869, 0.9375], ["Ti", 0.9001, 0.4039, 0.1056], ["O", 0.925, 0.8468, 0.6467], ["O", 0.448, 0.7559, 0.7749], ["O", 0.3077, 0.0076, 0.3572], ["O", 0.9181, 0.629, 0.5978], ["Ti", 0.6154, 0.8161, 0.8668], ["O", 0.0356, 0.3645, 0.2013], ["Ti", 0.5787, 0.4761, 0.5118], ["Ti", 0.1866, 0.7548, 0.1927], ["Ti", 0.9751, 0.7448, 0.4884], ["Hf", 0.9181, 0.8765, 0.0046], ["O", 0.3501, 0.8302, 0.524], ["O", 0.7901, 0.5023, 0.1843], ["O", 0.0826, 0.1137, 0.2703], ["O", 0.486, 0.8496, 0.2716], ["Hf", 0.9673, 0.2696, 0.3609], ["O", 0.7168, 0.4595, 0.6199], ["O", 0.2922, 0.188, 0.8465], ["Ti", 0.8197, 0.6606, 0.236], ["Ti", 0.858, 0.7373, 0.7517], ["O", 0.6881, 0.7248, 0.3076]]}, "structure_after_r2scan": {"lattice_angstrom": [[11.337, 0.071, 0.05], [0.071, 11.19, 0.05], [0.05, 0.05, 10.734]], "sites_fractional": [["Hf", 0.1456, 0.1155, 0.7662], ["O", 0.9145, 0.8944, 0.4293], ["O", 0.1075, 0.9818, 0.8926], ["Ti", 0.2048, 0.4178, 0.1326], ["O", 0.9862, 0.4895, 0.9764], ["O", 0.0958, 0.8493, 0.2893], ["O", 0.54, 0.0586, 0.4462], ["O", 0.4431, 0.3842, 0.5432], ["O", 0.5393, 0.5686, 0.6558], ["O", 0.3258, 0.6238, 0.6333], ["O", 0.8637, 0.7498, 0.1002], ["O", 0.517, 0.1531, 0.6529], ["O", 0.9453, 0.6618, 0.3468], ["O", 0.2758, 0.2541, 0.2067], ["Ti", 0.9917, 0.9792, 0.2967], ["Hf", 0.4455, 0.2497, 0.1293], ["Ti", 0.4834, 0.7253, 0.6207], ["O", 0.1777, 0.3145, 0.6969], ["Hf", 0.4278, 0.0906, 0.819], ["Ti", 0.6622, 0.3526, 0.2822], ["O", 0.3441, 0.2124, 0.4613], ["Ti", 0.6085, 0.0053, 0.6142], ["Ti", 0.3065, 0.6356, 0.8059], ["O", 0.5587, 0.8601, 0.5417], ["O", 0.9602, 0.1269, 0.7014], ["O", 0.6434, 0.3162, 0.4629], ["O", 0.9282, 0.1095, 0.4301], ["Ti", 0.2311, 0.1538, 0.3341], ["O", 0.1879, 0.3819, 0.983], ["O", 0.2164, 0.8097, 0.767], ["O", 0.617, 0.4283, 0.8705], ["O", 0.1492, 0.5531, 0.8154], ["Ti", 0.8801, 0.474, 0.6195], ["Ti", 0.6674, 0.566, 0.7711], ["O", 0.1404, 0.7487, 0.5203], ["Ti", 0.0879, 0.3855, 0.8308], ["O", 0.504, 0.6345, 0.1465], ["O", 0.2195, 0.5027, 0.4471], ["O", 0.6162, 0.503, 0.3391], ["Ti", 0.273, 0.6523, 0.4678], ["Hf", 0.5105, 0.5142, 0.0129], ["O", 0.7605, 0.027, 0.6033], ["Hf", 0.259, 0.3552, 0.5377], ["Ti", 0.2234, 0.8902, 0.6221], ["Ti", 0.5441, 0.6805, 0.2957], ["Ti", 0.6645, 0.2845, 0.929], ["O", 0.2502, 0.6981, 0.9573], ["Ti", 0.0824, 0.6311, 0.9583], ["O", 0.8236, 0.2948, 0.9942], ["O", 0.3762, 0.4247, 0.1104], ["Ti", 0.5077, 0.2215, 0.4851], ["Ti", 0.439, 0.9207, 0.1037], ["Ti", 0.4387, 0.9299, 0.4132], ["Ti", 0.922, 0.0127, 0.5768], ["O", 0.1028, 0.9975, 0.5989], ["O", 0.5699, 0.9592, 0.7771], ["O", 0.4397, 0.0691, 0.1521], ["O", 0.8129, 0.2952, 0.2605], ["O", 0.2846, 0.8611, 0.1195], ["O", 0.5729, 0.8706, 0.0218], ["O", 0.3951, 0.5242, 0.8759], ["O", 0.9506, 0.3855, 0.7434], ["O", 0.3037, 0.0205, 0.6908], ["O", 0.8714, 0.0498, 0.9276], ["O", 0.5202, 0.1986, 0.9519], ["O", 0.7306, 0.217, 0.7985], ["O", 0.8238, 0.5708, 0.7924], ["O", 0.9789, 0.7307, 0.8674], ["Ti", 0.8873, 0.1837, 0.8495], ["O", 0.0863, 0.8007, 0.0438], ["O", 0.9275, 0.3936, 0.4826], ["O", 0.6834, 0.7307, 0.7085], ["O", 0.2892, 0.6942, 0.3043], ["O", 0.368, 0.953, 0.9351], ["O", 0.048, 0.2312, 0.8888], ["O", 0.5259, 0.2514, 0.293], ["O", 0.4715, 0.6319, 0.4496], ["O", 0.1394, 0.2673, 0.4331], ["O", 0.6096, 0.6471, 0.919], ["O", 0.7819, 0.837, 0.8787], ["O", 0.6003, 0.3632, 0.1053], ["O", 0.9163, 0.9721, 0.1578], ["O", 0.145, 0.5833, 0.1315], ["Ti", 0.2221, 0.8703, 0.94], ["Ti", 0.9051, 0.4008, 0.0953], ["O", 0.9242, 0.8496, 0.6467], ["O", 0.4482, 0.7542, 0.7798], ["O", 0.3028, 0.0064, 0.3732], ["O", 0.9204, 0.6343, 0.5954], ["Ti", 0.6184, 0.8144, 0.8714], ["O", 0.0361, 0.36, 0.1966], ["Ti", 0.5743, 0.4772, 0.5121], ["Ti", 0.1832, 0.7505, 0.1922], ["Ti", 0.9806, 0.7499, 0.4828], ["Hf", 0.9273, 0.8856, 0.991], ["O", 0.3522, 0.8237, 0.5253], ["O", 0.808, 0.5111, 0.1635], ["O", 0.0889, 0.1134, 0.2696], ["O", 0.483, 0.8469, 0.2747], ["Hf", 0.9703, 0.2711, 0.3585], ["O", 0.719, 0.4715, 0.6106], ["O", 0.2852, 0.1756, 0.8617], ["Ti", 0.8284, 0.6633, 0.2293], ["Ti", 0.8556, 0.7356, 0.7484], ["O", 0.695, 0.7235, 0.3026]]}, "run_times": ["r²SCAN and HSE06 on the channel's crystal in our DFT code (8 atoms): 8 s on 16 vCPUs (Intel Xeon).", "melt and quench of the insulator on the channel with PET-MAD, 10 runs (270 atoms): 1,122 to 3,413 s each on 16 vCPUs (AMD EPYC, Intel Xeon).", "r²SCAN relaxation of the stack in our DFT code, 10 runs (366 atoms): 233 to 692 s each on 16 vCPUs (AMD EPYC, Intel Xeon).", "melt, quench and vibrations of the glass with PET-MAD, on its energy's gradient, 6 runs (105 atoms): 3,963 to 4,126 s each on 4 vCPUs (AMD EPYC).", "r²SCAN relaxation of the glass in our DFT code, 6 runs (105 atoms): 159 to 551 s each on 16 vCPUs (AMD EPYC, Intel Xeon).", "levels of the glass in our DFT code, once with HSE06 and twice with dielectric-dependent PBE0, 6 runs (105 atoms): 315 to 553 s each on 16 vCPUs (AMD EPYC, Intel Xeon)."]}